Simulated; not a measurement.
{"formula": "Na2ThNpN4", "space_group": "P2/m", "property": "effective masses", "method": {"name": "r²SCAN without spin–orbit coupling or phonons, as the bare bands' conductivity masses, averaged over each edge's carriers at 300 K", "program": "The DFT code and BoltzTraP2 26.3.1", "known_error": "We have no test on magnets or on f bands, whose masses depend strongly on the functional."}, "notes": ["A carrier's mass is the harmonic mean over directions.", "The distance to the next band is the least at one k-point, among the states within 0.1 eV of the edge.", "The moments are held in their order, which a real crystal may have lost at 300 K. Another order, even of nearly the same energy, can halve or double a heavy mass.", "In reality an actinide's 5f bands are much changed by spin–orbit coupling and by correlation, which are left out, so the figures for any edge that is made of them are only a rough guide.", "The remaining notes are on the crystal's structure and ground state.", "A partly filled 5f shell has several states in r²SCAN, and a calculation can end in one that is up to 0.1 eV per atom above the lowest, with another gap and another ranking of the magnetic orders.", "The ground state's moments on neptunium are the spins alone, without the orbital moments that spin–orbit coupling brings. The real moments on neptunium, and their order, may be quite different, or they may vanish.", "r²SCAN puts the filled 5f levels of neptunium too high and the empty ones too low, so the real gap may be much wider than r²SCAN's.", "With spin–orbit coupling a gap in r²SCAN is usually too narrow, so it needn't be nearer the real one than the gap without.", "r²SCAN can choose the wrong magnetic order, or give one to a crystal that really has none."], "caution": "Some of these results are doubtful; see the notes after them.", "structure": {"cell": {"a": 5.996, "b": 3.593, "c": 6.169, "beta": 110.19}, "sites": [["Na", "1a", 0, 0, 0], ["Na", "1f", 0, 0.5, 0.5], ["Th", "1e", 0.5, 0.5, 0], ["Np", "1g", 0.5, 0, 0.5], ["N", "2m", 0.3185, 0, 0.7335], ["N", "2n", 0.3108, 0.5, 0.288]], "relaxed_in": "r²SCAN", "starting_structure": "a calculated one from the Alexandria database"}, "values": {"electron_mass_mₑ": 1.5, "electron_masses_by_direction_mₑ": {"along b": 0.84, "at 4° from c": 1.4, "at 4° from the normal to the bc plane": 8.9}, "electron_density_of_states_mass_mₑ": 2.0, "effective_density_of_conduction_states_at_300_K_per_cm3": 7.1e+19, "distance_to_the_next_conduction_band_of_its_spin_eV": 0.09, "hole_mass_mₑ": 1.6, "hole_masses_by_direction_mₑ": {"at 15° from c": 0.78, "along b": 2.2, "at 15° from the normal to the bc plane": 8.6}, "hole_density_of_states_mass_mₑ": 2.3, "effective_density_of_valence_states_at_300_K_per_cm3": 8.5e+19, "distance_to_the_next_valence_band_of_its_spin_eV": 0.22}, "ground_state": {"method": "r²SCAN", "program": "dft", "energy_above_hull_meV_per_atom": 15, "magnetic_order": "antiferromagnetic"}, "notes_on_the_results": {"notes": ["The gap of these bands, 1.01 eV, is well under HSE06's, 1.96, so their edges may be other states than the real ones, or have other shapes.", "The magnetic cell is twice as large as the crystal's primitive cell. That folds the bands, so the next band can be the same one, brought from another wavevector."]}, "run_times": {"this_property": ["r²SCAN single point with band energies, 5 runs (16 atoms, 160 k-points, spin-polarised): from 30 s (bands at 270 k-points) to 85 s (bands at 320 k-points) on 16 vCPUs, summing to 4.4 min.", "BoltzTraP2, band interpolation and Boltzmann transport (16 atoms, 12 bands, 560 irreducible k-points): 12 s on 4 vCPUs (Intel Xeon).", "Together these used 72 vCPU-minutes."]}}